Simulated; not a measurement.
{"formula": "YSi3", "space_group": "I4/mmm", "property": "electron–phonon coupling and superconductivity", "method": {"name": "Harmonic phonons and their coupling to the electrons by linear response in r²SCAN, without spin–orbit coupling, and then the isotropic Eliashberg equations, with an assumed μ* of 0.13, the conventional value (arXiv:cond-mat/9604124), which we take at the phonons' root mean square energy", "program": "dft", "known_error": "In our tests on 39 superconductors it gave 0.3 to 5.5 times the measured transition temperature, and typically 1.3 times, on 20 its λ was typically 1.5 times the value inferred from experiment, and a few metals that hardly superconduct, or don't, got transitions of up to 12 K."}, "notes": ["The mesh of phonons stands for a supercell 14 Å wide. The electrons' smearing of 0.4 eV, with which the phonons were calculated, can hide a weak charge-density wave. For the sums over the Fermi surface, the phonons and their coupling were interpolated onto a much denser mesh.", "Our own script gets the gap at 0 K, which is Δ and not 2Δ, from the isotropic transition by Mitrović's fit, the coherence length from that gap, and the penetration depth from λ and the plasma energy, as means over directions for a crystal without defects.", "The remaining notes are on the crystal's structure and ground state.", "A real form can lie above another if it is made at high pressure or temperature. DFT can also misrank two forms, as r²SCAN puts rutile above anatase, and hcp Co above bcc."], "caution": "The crystal's structure or ground state is in some doubt; see the notes after the results.", "structure": {"cell": {"a": 7.213, "c": 10.865}, "sites": [["Y", "4d", 0, 0.5, 0.25], ["Y", "4e", 0, 0, 0.1707], ["Si", "8i", 0.3287, 0, 0], ["Si", "16m", 0.187, 0.187, 0.3896]], "relaxed_in": "r²SCAN", "starting_structure": "a calculated one from the Materials Project"}, "values": {"electron_phonon_coupling_lambda": 0.61, "lambda_by_the_element_that_moves": {"Y": 0.23, "Si": 0.38}, "three_lowest_branches_share_of_lambda_percent": 15, "most_strongly_coupled_share_of_the_zone_that_gives_half_of_lambda_percent": 46, "superconducting_temperature_K": 3.6, "superconducting_temperature_at_other_mu_star_K": {"0.10": 5.2, "0.16": 2.3}, "superconducting_temperature_anisotropic_K": 3.7, "superconducting_temperature_by_mcmillans_formula_K": 4.0, "superconducting_temperature_by_allen_and_dynes_formula_K": 4.1, "superconducting_gap_meV": 0.55, "gap_spread_percent": 24, "london_penetration_depth_nm": 60, "coherence_length_nm": 140, "sommerfeld_coefficient_with_phonon_enhancement_mJ_per_K2_per_mol_of_formula_units": 5.3, "states_of_both_spins_at_fermi_level_per_eV_per_atom": 0.35, "plasma_energy_eV": 4.2, "root_mean_square_fermi_speed_1e6_m_per_s": 0.59, "coupling_weighted_logarithmic_mean_phonon_energy_meV": 20, "coupling_weighted_root_mean_square_phonon_energy_meV": 24, "lambda_times_mean_square_phonon_energy_meV2": 370, "phonon_energy_below_which_half_of_lambda_lies_meV": 20, "highest_phonon_energy_meV": 50}, "ground_state": {"method": "r²SCAN", "program": "dft", "energy_above_hull_meV_per_atom": 161, "magnetic_order": "none"}, "notes_on_the_results": {"notes": ["The anisotropic transition temperature is from equations that let the gap vary over the Fermi surface, and follow the density of states away from the Fermi level. At a quarter of that temperature, the middle 90% of the states at the Fermi level have gaps of 0.50 to 0.63 meV, a spread of 24% of their mean.", "With an eighth of the points on the mesh for the Fermi surface, λ comes out 7% higher, and the transition 1.0 K higher. The density of states on the mesh for the Fermi surface is 5% below the converged one, so λ is probably about as much too low. The figure that is given for the states at the Fermi level is the converged one, and not the mesh's. There were 2 runs, in which the phonons' mesh, the k-points and the Fermi surface's mesh stood for supercells of the following widths. At 14, 29 and 87 Å, the Fermi surface wasn't well resolved, and λ was 0.58. The run at 14, 29 and 115 Å gave this result. The phonons' own mesh wasn't refined.", "The remaining notes are on the crystal's structure and ground state.", "Another structure of this formula, one built by analogy with a form of YGe₃, in space group Cmcm, lies 19 meV per atom below the crystal."]}, "run_times": {"this_property": ["r²SCAN single point, 2 runs (16 atoms): 11 s (75 k-points) and 18 s (7×7×7 k-mesh) on 4 vCPUs (AMD EPYC).", "r²SCAN relaxation, 2 runs (16 atoms): 8 s (5×5×5 k-mesh, 6 steps) and 8 s (7×7×7 k-mesh, 5 steps) on 16 vCPUs (AMD EPYC).", "r²SCAN DFPT electron–phonon coupling with its ground state, Boltzmann resistivity and Eliashberg equations, 2 runs (16 atoms, 4×4×4 k-mesh, 2×2×2 q-mesh): 49 min (16×16×16 fine k- and q-mesh) and 1.7 h (12×12×12 fine k- and q-mesh) on 60 vCPUs.", "Together these used 152 vCPU-hours."]}}